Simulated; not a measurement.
{"material": "amorphous Ge₃₆As₂₅Te₃₉", "family": "selector and phase-change alloys", "design": {"base": "Ge", "second": "Te", "second_percent": 39, "third": "As", "third_percent": 25, "fourth": null, "fourth_percent": 0}, "nominal_atomic_percent": {"As": 25.0, "Ge": 36.0, "Te": 39.0}, "method": "One cell of this glass, which learned potentials quenched from the melt and DFT then relaxed. One cell's values scatter about the glass's. The melts were cooled under a load, which was chosen to bring six trial glasses near their measured densities. So fast a quench leaves more disorder than a real glass has, and the composition may really crystallise or unmix. The cells were relaxed in r²SCAN+rVV10 at one k-point, without spin, first by VASP and then more tightly by our DFT code, which moved this cell's atoms by up to 1.12 Å. The density, the neighbours, the spectrum and HSE06's levels are our DFT code's, of the cells as it left them. The moduli, the formation energy and any dielectric constant are VASP's, of the cells as VASP had left them. A cell counts as relaxed if no force is over 0.15 eV/Å. A learned potential proposes how the ions follow a strain or a field, and directions in which it slides are pinned. That can leave one cell's modulus a fifth too high. The moduli are Voigt's averages, an upper bound. Neighbours are counted within 0.4 Å of the sum of their covalent radii but not across four-membered rings, and their means are over the atoms. The mean bond length averages each kind of bond's median. The formation energy is from the elements' crystals and molecules, whose runs had their own cutoff and k-meshes, with no correction. The electrons' responses are plain r²SCAN's. The spectrum is our DFT code's, of independent electrons on a 2×2×2 mesh, with the empty bands raised by HSE06's shift. Tauc's line is fitted where α is 100,000 to 400,000 per cm. The index is at 1550 nm, from that spectrum alone. The index leaves out the defects' absorption, below the Tauc gap or under 0.25 eV in r²SCAN. A nearly gapless cell's index can be a fifth from the others'. In plain r²SCAN this cell's gap is 0.54 eV at Γ, but 0.42 eV on the spectrum's mesh, so a gap at Γ overstates its band gap.", "check_against_measurements": {"summary": "Against measurements on chalcogenide films and glasses, this method's mean error, and its root-mean-square error in a change, were: density 3% low and 4% (32 cases, and 1 with no value); Young's modulus 14% low and 20% (32 cases); index 7% high and 11% (18 cases); dielectric constant κ 4% high and 24% (8 cases, and 2 with no value); Tauc gap 22% low and 29% (27 cases). Over amorphous materials of all sorts, they were 1% high and 2% for 50 bond lengths, and 1% high and 13% for 53 coordination numbers. Between like materials the Tauc gap did no better than predicting no change. There were too few cases to judge dielectric constant κ. No formation energy or thermal conductivity was compared. The check didn't have our DFT code's relaxation, spectra and levels, so the errors with those are untested.", "properties": {"density": {"bar": "met", "least_change_taken_as_resolved": "10%"}, "Young's modulus": {"bar": "missed, with an error in a change of 20%, against a bar of 13% and 44% for predicting no change", "least_change_taken_as_resolved": "22%"}, "refractive index": {"bar": "missed, with an error in a change of 11%, against a bar of 3.5% and 22% for predicting no change", "least_change_taken_as_resolved": "13%"}, "mean bond length": {"bar": "missed, with an error in a change of 2.7% among films, against a bar of 2% and 22% for predicting no change", "least_change_taken_as_resolved": "4%"}, "mean coordination number": {"bar": "missed, with an error in a change of 13% (15% among films), against a bar of 10% and 69% for predicting no change", "least_change_taken_as_resolved": "17%"}}, "failed": {"Tauc gap, between like materials": "an error in a change of 29%, against a bar of 9% and 24% for predicting no change"}}, "atoms_in_the_cell": {"As": 24, "Ge": 35, "Te": 38}, "density_g_per_cm3": 5.129, "youngs_modulus_gpa": null, "mean_coordination": 3.01, "mean_bond_length_angstrom": 2.585, "formation_energy_ev_per_atom": 0.079, "refractive_index": 4.196, "tauc_gap_ev": 0.67, "bulk_modulus_gpa": null, "shear_modulus_gpa": null, "hse06_gap_between_levels_at_gamma_ev": 0.792, "failures": ["It gave no response to a field. As VASP had left it, its gap in r²SCAN is under 0.25 eV on the spectrum's finer mesh, which is too narrow for a finite field, and its response is left out."], "structure_from_the_learned_potential": {"cubic_cell_side_angstrom": 14.334, "positions_angstrom": {"As": [[10.852, 13.049, 7.379], [10.287, 0.07, 10.984], [11.031, 6.217, 0.946], [5.059, 10.529, 6.687], [10.336, 10.7, 1.218], [13.692, 14.093, 5.239], [14.119, 0.583, 11.924], [4.621, 6.611, 5.47], [3.134, 11.75, 7.71], [11.734, 12.53, 0.25], [9.826, 13.184, 13.111], [0.982, 11.103, 6.651], [8.827, 0.332, 4.463], [7.323, 11.256, 10.741], [5.221, 9.029, 8.717], [1.39, 12.715, 4.772], [10.915, 14.106, 2.018], [9.272, 3.243, 2.867], [6.845, 13.026, 7.705], [10.149, 12.621, 3.845], [1.285, 2.469, 11.254], [1.448, 8.83, 5.799], [12.087, 12.221, 5.394], [0.014, 2.648, 9.1]], "Ge": [[5.857, 7.409, 11.476], [13.136, 7.462, 1.07], [3.877, 8.92, 5.214], [6.0, 12.995, 14.084], [6.844, 13.449, 5.289], [11.83, 12.948, 9.719], [1.967, 6.578, 8.898], [11.026, 4.577, 6.371], [4.423, 1.461, 1.834], [9.373, 4.998, 4.557], [11.294, 3.86, 1.636], [8.04, 6.25, 8.793], [9.405, 4.757, 12.622], [2.025, 1.9, 7.73], [1.276, 9.019, 3.354], [5.207, 2.874, 6.941], [4.26, 6.93, 7.847], [3.182, 10.053, 9.673], [12.274, 9.526, 2.12], [10.216, 6.908, 3.237], [1.579, 5.854, 13.191], [4.015, 12.15, 3.243], [3.646, 5.242, 0.12], [9.755, 0.765, 6.635], [7.713, 4.807, 1.276], [5.981, 9.824, 12.237], [11.945, 1.819, 11.566], [6.842, 2.929, 14.026], [1.299, 2.705, 1.353], [7.23, 6.397, 5.053], [9.549, 11.036, 11.917], [2.653, 14.02, 6.474], [11.139, 4.156, 10.861], [0.002, 5.076, 8.6], [13.109, 0.474, 2.93]], "Te": [[10.726, 2.255, 13.95], [2.706, 3.825, 6.15], [4.167, 1.62, 9.194], [11.562, 10.488, 10.334], [11.596, 8.755, 4.488], [10.118, 9.016, 13.519], [7.042, 0.618, 1.167], [3.487, 10.706, 12.133], [7.777, 7.803, 2.864], [6.55, 13.576, 11.598], [0.03, 13.548, 9.667], [8.898, 11.367, 7.378], [8.474, 7.903, 6.874], [0.541, 0.107, 1.105], [13.202, 5.98, 6.43], [4.161, 2.746, 13.637], [7.8, 1.088, 8.284], [5.703, 5.043, 8.959], [7.65, 3.019, 11.562], [0.303, 8.107, 13.386], [3.436, 5.256, 2.686], [13.423, 3.15, 3.077], [5.694, 6.759, 14.097], [0.869, 8.863, 9.496], [6.805, 10.612, 0.272], [11.929, 2.131, 6.515], [9.626, 4.136, 8.575], [0.461, 6.556, 2.856], [8.605, 7.274, 11.103], [6.666, 11.597, 3.499], [12.899, 6.035, 10.589], [3.568, 13.176, 0.674], [2.984, 5.537, 11.054], [4.685, 0.63, 4.964], [0.016, 11.023, 2.243], [3.79, 9.41, 2.588], [0.007, 3.74, 13.379], [5.856, 3.863, 3.056]]}}, "structure_relaxed_by_dft": {"cubic_cell_side_angstrom": 14.382, "positions_angstrom": {"As": [[11.169, 13.011, 7.334], [10.421, 0.171, 10.926], [11.176, 6.294, 0.939], [5.146, 10.401, 6.752], [10.433, 10.829, 1.026], [13.932, 14.262, 5.161], [14.2, 0.826, 12.129], [4.278, 6.597, 5.502], [3.463, 11.871, 7.831], [11.921, 12.589, 0.041], [9.927, 13.334, 13.044], [1.279, 11.581, 6.682], [9.163, 0.158, 4.348], [7.392, 11.224, 10.726], [5.195, 8.825, 8.732], [1.687, 13.054, 4.701], [11.158, 14.108, 1.906], [9.382, 3.332, 2.911], [7.12, 12.877, 7.547], [10.525, 12.553, 3.764], [1.276, 2.761, 11.277], [1.33, 9.254, 5.896], [12.484, 12.275, 5.327], [14.086, 2.901, 9.365]], "Ge": [[5.669, 7.481, 11.367], [13.258, 7.578, 1.149], [3.748, 8.908, 5.369], [6.207, 12.965, 14.217], [7.194, 13.305, 5.143], [12.044, 13.08, 9.764], [1.884, 6.643, 9.012], [11.147, 4.548, 6.444], [4.46, 1.234, 1.791], [9.466, 4.999, 4.669], [11.342, 3.901, 1.565], [7.89, 6.117, 8.724], [9.183, 4.998, 12.604], [1.253, 1.401, 7.983], [1.284, 9.347, 3.448], [4.557, 2.232, 7.249], [4.139, 6.778, 7.849], [3.246, 10.101, 9.574], [12.294, 9.639, 2.099], [10.316, 6.829, 3.259], [1.438, 5.982, 13.279], [4.322, 12.06, 3.401], [3.457, 5.18, 0.141], [9.965, 0.635, 6.583], [7.754, 4.77, 1.551], [5.988, 9.838, 12.244], [12.021, 2.002, 11.642], [6.481, 3.458, 13.868], [1.124, 3.12, 1.33], [6.997, 5.964, 5.202], [9.623, 11.156, 11.871], [2.964, 0.214, 6.271], [11.054, 4.33, 10.975], [14.234, 5.252, 8.748], [13.312, 0.574, 2.849]], "Te": [[10.826, 2.148, 14.06], [2.374, 2.892, 5.763], [3.301, 1.551, 9.757], [11.766, 10.637, 10.459], [11.452, 8.853, 4.429], [10.254, 9.116, 13.42], [7.075, 0.748, 1.055], [3.538, 10.807, 12.052], [7.704, 7.317, 2.862], [6.626, 13.509, 11.662], [0.195, 13.687, 9.998], [9.252, 11.287, 7.485], [8.18, 7.827, 6.832], [0.868, 0.429, 1.167], [13.264, 6.038, 6.491], [3.779, 2.67, 13.702], [7.96, 0.866, 8.215], [5.569, 4.83, 8.947], [7.637, 3.129, 11.486], [0.383, 8.331, 13.538], [3.526, 5.331, 2.724], [13.319, 3.24, 3.207], [5.729, 6.341, 13.869], [0.885, 9.001, 9.449], [6.851, 10.459, 0.239], [12.072, 2.113, 6.756], [9.597, 4.083, 8.595], [0.498, 6.851, 3.034], [8.403, 7.251, 11.031], [6.92, 11.31, 3.529], [12.699, 6.304, 10.628], [3.786, 12.961, 0.799], [2.891, 5.616, 11.173], [5.254, 0.585, 4.688], [14.349, 11.221, 2.227], [3.824, 9.392, 2.712], [14.04, 4.09, 13.566], [5.768, 3.725, 3.054]]}}, "structure_as_vasp_had_left_it": {"cubic_cell_side_angstrom": 14.41, "positions_angstrom": {"As": [[10.986, 13.037, 7.347], [10.367, 0.123, 10.96], [11.248, 6.214, 0.889], [5.006, 10.61, 6.754], [10.416, 10.796, 1.1], [13.841, 14.228, 5.205], [14.157, 0.702, 12.016], [4.49, 6.704, 5.465], [3.179, 11.823, 7.875], [11.861, 12.598, 0.126], [9.9, 13.324, 13.099], [1.003, 11.322, 6.74], [9.008, 0.258, 4.395], [7.365, 11.257, 10.798], [5.237, 9.017, 8.718], [1.487, 12.882, 4.875], [11.061, 14.147, 1.943], [9.476, 3.273, 2.876], [6.929, 13.013, 7.617], [10.328, 12.641, 3.791], [1.24, 2.681, 11.346], [1.341, 9.043, 5.888], [12.3, 12.304, 5.355], [14.315, 2.922, 9.29]], "Ge": [[5.756, 7.492, 11.4], [13.302, 7.53, 1.105], [3.789, 8.977, 5.334], [6.186, 13.001, 14.295], [7.001, 13.472, 5.209], [11.955, 13.059, 9.729], [1.999, 6.634, 8.942], [11.314, 4.399, 6.436], [4.482, 1.282, 1.854], [9.602, 4.903, 4.683], [11.445, 3.839, 1.53], [8.036, 6.254, 8.754], [9.271, 4.976, 12.618], [1.737, 1.941, 7.761], [1.251, 9.256, 3.437], [5.102, 2.849, 6.973], [4.266, 6.928, 7.823], [3.221, 10.087, 9.706], [12.326, 9.586, 2.069], [10.46, 6.736, 3.261], [1.533, 5.985, 13.203], [4.13, 12.133, 3.383], [3.503, 5.194, 0.123], [9.847, 0.685, 6.637], [7.81, 4.727, 1.603], [6.027, 9.841, 12.341], [11.992, 1.945, 11.612], [6.521, 3.492, 13.925], [1.244, 2.91, 1.225], [7.147, 6.031, 5.246], [9.603, 11.155, 11.926], [2.8, 14.209, 6.659], [11.092, 4.308, 10.921], [14.337, 5.297, 8.781], [13.267, 0.489, 2.851]], "Te": [[10.838, 2.129, 14.039], [2.645, 3.882, 6.242], [4.03, 1.54, 9.155], [11.692, 10.615, 10.435], [11.551, 8.801, 4.424], [10.238, 9.126, 13.489], [7.073, 0.734, 1.139], [3.55, 10.777, 12.168], [7.855, 7.294, 2.862], [6.588, 13.543, 11.739], [0.052, 13.765, 9.76], [9.041, 11.356, 7.478], [8.335, 7.928, 6.829], [0.694, 0.272, 1.039], [13.322, 6.016, 6.515], [3.802, 2.664, 13.766], [7.842, 0.956, 8.275], [5.681, 5.032, 9.018], [7.633, 3.172, 11.524], [0.387, 8.3, 13.516], [3.53, 5.264, 2.716], [13.405, 3.167, 3.183], [5.782, 6.37, 13.911], [0.897, 8.92, 9.545], [6.854, 10.506, 0.324], [12.037, 1.966, 7.166], [9.637, 4.145, 8.567], [0.512, 6.741, 2.969], [8.501, 7.317, 11.106], [6.768, 11.49, 3.554], [12.748, 6.292, 10.663], [3.737, 13.079, 0.777], [2.981, 5.519, 11.1], [4.891, 0.581, 4.912], [14.37, 11.165, 2.203], [3.791, 9.426, 2.684], [14.253, 3.909, 13.348], [5.829, 3.706, 3.14]]}}, "electronic_dielectric_constant": null, "static_dielectric_constant": null, "notes_on_the_results": {"why_null": "Values of youngs_modulus_gpa, bulk_modulus_gpa and shear_modulus_gpa that aren't known to be sound are left out."}, "run_times": ["melt and quench on a learned NEP in LAMMPS, and an anneal on PET-MAD-S 1.6, 6 runs (97 to 103 atoms): 1,156 to 1,306 s each on 4 vCPUs (AMD EPYC).", "r²SCAN+rVV10 relaxation in our DFT code, 6 runs (97 to 103 atoms): 58 to 209 s each on 8 vCPUs (AMD EPYC).", "r²SCAN optical spectrum and HSE06 levels in our DFT code, 6 runs (97 to 103 atoms): 124 to 206 s each on 16 vCPUs (AMD EPYC, Intel Xeon)."]}